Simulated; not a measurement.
{"formula": "BaAgScSe2S", "space_group": "Cmcm", "property": "surface energy and band edges", "of": {"face": "(1 3 0)", "termination": "Ag, with BaS at 0.58 Å beneath it as cut"}, "method": {"name": "r²SCAN on a slab, with HSE06 for the band edges that are marked so", "program": "dft", "known_error": "In our tests on ten faces, ionisation energies were on average 0.4 eV off in HSE06 and 0.8 in r²SCAN, and up to 1.1 and 1.7 too low (MgO), and seven faces' affinities 0.3 and 0.4 eV off on average, and up to 0.9 and 1.2; the surface energy is untested."}, "notes": ["The cut breaks 4.2 Ba–Se (3.44 Å), 4.2 Sc–Se (2.80 Å), 2.1 Ag–S (2.50 Å) and 2.1 Ba–S (3.16 Å) bonds per nm², besides 4.2 Ag–Sc (3.32 Å) contacts, for the two new faces together.", "The slab is bare and stoichiometric. A learned potential (PET-OMat) chose its cut and starting positions, from which r²SCAN relaxed it, with its middle held. A reconstruction may have been missed.", "The remaining notes are on the crystal's structure and ground state.", "r²SCAN puts Cu's and Ag's filled d levels too high, so such a compound's gap is typically 0.6 to 1.1 eV too narrow, and can close."], "values": {"surface_energy_J_per_m2": 0.42, "ionisation_energy_eV": 4.3, "electron_affinity_eV": 3.01, "ionisation_energy_hse06_eV": 4.6, "electron_affinity_hse06_eV": 2.75, "gap_at_face_eV": 1.29, "tensile_surface_stress_averaged_over_directions_N_per_m": 0.7, "outer_atoms_move_out_from_slab_middle_A": {"Ag": -0.17}}, "structure": {"cell": {"a": 4.128, "b": 13.906, "c": 10.249}, "sites": [["Ag", "4c", 0, 0.47, 0.25], ["Ba", "4c", 0, 0.7429, 0.25], ["Sc", "4a", 0, 0, 0], ["Se", "8f", 0, 0.3674, 0.0411], ["S", "4c", 0, 0.0711, 0.25]], "relaxed_in": "r²SCAN", "starting_structure": "a calculated one from the Open Quantum Materials Database", "slab": {"atoms": 72, "thickness_A": 18.5, "surface_cell": {"a": 9.31, "b": 10.25, "gamma": 90.0}}}, "ground_state": {"method": "r²SCAN", "program": "dft", "energy_above_hull_meV_per_atom": 35, "magnetic_order": "none"}, "run_times": {"this_property": ["The learned potential PET-OMat, first guess at the structure, which DFT may not use (12 atoms): 8 s on 4 vCPUs (AMD EPYC).", "The learned potential PET-OMat, screening and relaxations of candidate slabs, 3 runs (at most 128 atoms): from 45 s (1 face) to 6.9 min (14 faces) on 16 vCPUs (AMD EPYC), summing to 8.4 min.", "r²SCAN relaxation in a fixed cell, 6 runs (cell with vacuum): from 22 s (48 atoms, 4 k-points, 5 steps) to 1.9 min (48 atoms, 8 k-points, 8 steps) on 16 vCPUs, summing to 6.2 min.", "r²SCAN single point, 7 runs (cell with vacuum): from 11 s (48 atoms, 4 k-points) to 1.7 min (72 atoms, 10 k-points) on 16 vCPUs, summing to 4.3 min.", "r²SCAN single point, 5 runs: from 22 s (12 atoms, 48 k-points) to 42 s (48 atoms, 3 k-points, cell with vacuum) on 4 vCPUs (Intel Xeon), summing to 2.8 min.", "r²SCAN single point with band energies, 3 runs (cell with vacuum): from 2.9 min (60 atoms, 10 k-points, bands at 21 k-points) to 7.6 min (72 atoms, 10 k-points, bands at 21 k-points) on 16 vCPUs (Intel Xeon), summing to 14 min.", "r²SCAN single point with band energies, 2 runs (12 atoms, bands at 1 k-point): 16 s (81 k-points) and 16 s (24 k-points) on 4 vCPUs (Intel Xeon).", "HSE06 single point with band energies (12 atoms, 81 k-points, bands at 2 k-points): 23 s on 16 vCPUs (AMD EPYC).", "HSE06 single point, 3 runs (cell with vacuum): from 72 s (36 atoms, 3 k-points) to 2.5 min (48 atoms, 3 k-points) on 16 vCPUs, summing to 5.0 min.", "Together these used 10 vCPU-hours.", "These runs were for 3 cuts of its faces together."]}}